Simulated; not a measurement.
{"formula": "Pb2InI5", "space_group": "I4/mcm", "property": "band gap", "method": {"name": "HSE06, without phonons or spin–orbit coupling, but for the values that name the coupling", "program": "dft", "known_error": "In our tests on ten halides of Tl or Pb, HSE06 without spin–orbit coupling missed the measured gap by 0.3 eV on average, either way."}, "notes": ["The change that spin–orbit coupling makes to the gap is from HSE06 made self-consistent with it.", "In our tests on five halides of Tl or Pb, HSE06's gap with the coupling was 0.4 to 1.0 eV narrower than the measured one.", "Coordinates of k are in the reciprocal axes of the conventional cell."], "structure": {"cell": {"a": 8.856, "c": 15.089}, "sites": [["Pb", "8h", 0.1605, 0.6605, 0], ["In", "4a", 0, 0, 0.25], ["I", "4c", 0, 0, 0], ["I", "16l", 0.1565, 0.6565, 0.3575]], "relaxed_in": "r²SCAN+rVV10", "starting_structure": "a calculated one from the Materials Project"}, "values": {"band_gap_eV": 2.41, "gap_type": "indirect", "valence_top_at": "Γ", "conduction_bottom_at": "zone-boundary point k = (0, 0, 1)", "least_direct_gap_eV": 2.44, "least_direct_gap_at": "Γ", "band_gap_with_spin_orbit_eV": 1.96, "least_direct_gap_with_spin_orbit_eV": 2.03}, "ground_state": {"method": "r²SCAN+rVV10", "program": "dft", "energy_above_hull_meV_per_atom": 16, "band_gap_eV": 2.05, "band_gap_with_spin_orbit_eV": 1.64, "magnetic_order": "none"}, "run_times": {"this_property": ["HSE06 single point with band energies, 2 runs (16 atoms): 26 s (2×2×2 k-mesh, bands at 1 k-point) and 48 s (16 k-points, bands at 3 k-points) on 16 vCPUs (AMD EPYC).", "HSE06+SOC single point with band energies (16 atoms, 2×2×2 k-mesh, bands at 1 k-point): 1.8 min on 32 vCPUs (AMD EPYC).", "Together these used 77 vCPU-minutes."]}}